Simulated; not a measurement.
{"material": "amorphous Sn₆₇Zn₂₆W₇ oxide", "nominal_atomic_percent": {"O": 64.41, "Sn": 23.84, "W": 2.49, "Zn": 9.25}, "how_its_cells_were_made": "The learned potential PET-MAD-S 1.6 cooled 6 melts of about 100 atoms (starting temperature 3200 to 3800 K) at 69 to 83 K/ps, with its pressure corrected to DFT's, to 45% of their starting temperature, and then to 300 K in a few ps. VASP, in r²SCAN+rVV10 without spin, then relaxed each glass's atoms and volume at 0 K. Springs kept the hot anions from pairing. So fast a quench leaves more disorder than a real glass has, and the composition may really crystallise or unmix.", "cell": "Number 5 of 6. One cell's values scatter about the glass's.", "atoms_in_the_cell": {"O": 64, "Sn": 23, "W": 3, "Zn": 9}, "structure": {"method": "A learned potential's quench, last relaxed in r²SCAN+rVV10 by our DFT code.", "cubic_cell_side_angstrom": 10.944, "positions_angstrom": {"O": [[3.7, 10.91, 8.29], [3.16, 10.07, 2.94], [2.68, 6.33, 7.55], [3.56, 1.84, 3.97], [7.78, 3.08, 4.7], [5.35, 3.03, 6.58], [3.5, 10.73, 5.64], [8.31, 1.88, 7.37], [9.04, 0.67, 4.81], [7.6, 4.48, 7.03], [1.37, 6.77, 9.63], [4.62, 8.63, 7.09], [10.22, 7.49, 0.42], [6.69, 6.33, 3.34], [7.24, 3.04, 2.14], [8.57, 2.71, 10.47], [4.76, 5.67, 5.65], [9.13, 5.53, 9.04], [7.39, 9.86, 7.39], [1.79, 8.7, 6.2], [9.01, 9.01, 5.14], [5.51, 3.92, 0.34], [0.08, 5.96, 6.41], [10.02, 7.82, 7.9], [4.7, 4.43, 2.92], [2.83, 2.99, 7.49], [8.32, 8.95, 2.19], [9.17, 0.25, 9.29], [7.93, 8.38, 9.74], [6.05, 10.12, 9.71], [0.36, 9.89, 3.36], [10.71, 10.29, 0.47], [10.73, 4.81, 0.6], [3.18, 6.53, 0.69], [7.15, 7.08, 7.37], [1.21, 6.19, 2.71], [5.41, 0.82, 0.97], [1.93, 9.03, 8.6], [5.99, 1.79, 9.36], [3.45, 2.03, 10.18], [1.55, 1.39, 2.23], [9.89, 1.78, 2.08], [6.37, 0.96, 5.92], [4.62, 4.87, 8.35], [2.29, 3.89, 1.93], [10.49, 10.54, 7.06], [5.45, 8.68, 1.53], [4.93, 7.38, 9.58], [1.45, 8.47, 1.09], [0.4, 2.37, 0.02], [1.13, 0.64, 9.21], [3.67, 7.28, 3.32], [10.5, 3.94, 3.58], [10.02, 7.26, 3.22], [1.15, 0.77, 4.98], [6.49, 8.62, 4.63], [7.74, 5.61, 0.83], [10.91, 3.06, 8.36], [6.91, 0.22, 3.41], [8.84, 6.07, 5.12], [3.26, 9.97, 0.11], [7.92, 0.57, 0.89], [2.46, 4.38, 10.11], [2.09, 4.92, 4.88]], "Sn": [[6.25, 8.47, 8.57], [10.59, 10.34, 5.14], [10.41, 8.85, 1.94], [8.99, 6.22, 7.12], [8.3, 1.73, 3.26], [10.87, 5.71, 4.34], [1.0, 7.4, 7.66], [9.73, 1.09, 0.08], [3.01, 5.37, 3.13], [4.51, 0.32, 10.15], [3.48, 8.47, 1.67], [3.25, 4.72, 6.53], [0.39, 3.27, 1.87], [1.43, 9.96, 10.31], [8.14, 7.59, 3.87], [1.04, 6.36, 0.63], [1.7, 2.63, 9.27], [3.42, 6.11, 9.53], [7.38, 10.28, 5.36], [6.36, 4.89, 2.01], [6.75, 2.31, 0.28], [8.6, 6.75, 10.53], [6.67, 10.17, 1.67]], "W": [[2.33, 0.61, 3.59], [3.19, 9.68, 7.05], [7.2, 2.82, 6.36]], "Zn": [[5.93, 5.66, 7.18], [4.57, 1.47, 5.54], [4.63, 2.97, 8.59], [9.24, 9.51, 8.27], [5.2, 7.16, 4.49], [10.34, 1.28, 7.91], [3.63, 3.5, 0.63], [7.32, 0.5, 8.65], [9.95, 3.95, 9.84]]}}, "density": {"method": "The volume that VASP's r²SCAN+rVV10 gave after the learned potential's quench.", "known_error": "It was 4% from the measured density (root mean square) in 45 oxide glasses and dense films.", "g_per_cm3": 6.2}, "thermal_conductivity": {"method": "Calculated by the harmonic theory of Allen and Feldman, in r²SCAN+rVV10 without spin, by our plane-wave PAW DFT code. That relaxed the cell's atoms again at its volume, to 0.003 eV/Å, and found its force constants by perturbation theory, at 500 eV and Γ. They were interpolated to 4×4×4 wavevectors, with the long-ranged forces of the Born charges. A mode's diffusivity sums its couplings to the others by the heat flux, and we gave that sum's delta function a Gaussian's standard deviation of 1 meV, which is four spacings of the lower half of the modes. The modes have Bose–Einstein statistics, and the structure is frozen at every temperature. Anharmonicity, the long free paths of sound waves, any electrons' heat and a film's interfaces are left out.", "known_error": "It usually reads low, and it failed its check on films. For about 55 bulk oxide glasses at room temperature, it gave a median 0.8 of the measured value, and 0.65 to 1.1 for eight in ten. About a quarter of those were measured as diffusivities, which we multiplied by our own heat capacities. For 19 oxide and nitride films the median was 0.8 too, but that range was 0.5 to 1.6, and it predicted the changes between one laboratory's films no better than assuming none. In–Zn and In–Ga–Zn oxides read 0.45 to 0.75, and no oxide of Hf or Zr could be checked. Other temperatures are nearly unchecked, and the cold values can be much lower still, as Si₃N₄'s was at 100 K.", "at_300_k_w_per_m_k": 0.71, "along_x_y_and_z_at_300_k_w_per_m_k": [0.723, 0.75, 0.658], "by_temperature_w_per_m_k": {"100 K": 0.409, "150 K": 0.533, "200 K": 0.615, "250 K": 0.671, "300 K": 0.71, "400 K": 0.759, "500 K": 0.786, "600 K": 0.802}}, "dielectric_response": {"method": "Perturbation theory in r²SCAN+rVV10 by our DFT code, on a shifted 2×2×2 mesh, with the ions' part from the harmonic modes at Γ. One soft mode can dominate that part in a cell.", "known_error": "These weren't themselves checked against measurements. In 356 oxide cells both constants were a median 2% above those of a method in VASP, whose static constant erred by about 25% against measured oxides. That one was 1.6 to 1.8 times too high for five of nine films with much La or Zr, and only 0.4 to 0.6 of the four highest measured constants, those of Nb₂O₅, SrTa₂O₆, LaLuO₃ and a bismuth borate.", "electronic_dielectric_constant": 4.07, "static_dielectric_constant": 13.8, "mean_born_charges_e": {"O": -2.02, "Sn": 4.1, "W": 5.14, "Zn": 2.2}}, "run_times": ["r²SCAN+rVV10 relaxation, perturbation theory with a field and Allen–Feldman sums in our DFT code (99 atoms): 728 s on 16 vCPUs (AMD EPYC)."]}